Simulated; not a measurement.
{"material": "NiBi₂ on InAlAs₂(110)", "family": "metallic compounds on III–V and II–VI semiconductors", "design": {"semiconductor": "InAlAs2", "face": "(110)", "contact": "NiBi2"}, "name": "NiBi₂ on InAlAs₂(110)", "semiconductor": "InAlAs2", "semiconductor_face": "(110)", "contact": "NiBi2", "contact_structure": "relaxed from COD 4003075", "contact_space_group": "C2/m", "spin": "none, so any magnetic order is left out", "terminating_element": null, "segregated_element": null, "method": "Periodic cells of alternating semiconductor and contact, each with two interfaces and its own orientation of the contact, which takes the strain. The learned potential PET-MAD chose each cell's endings and arrangement. Our DFT code then relaxed all but the semiconductor's middle in r²SCAN (PAW, 480 eV). A barrier joins r²SCAN's Fermi level to the bulk's HSE06 band edges through the electrostatic potential in that middle, with spin–orbit coupling in the valence edge. It and the interface energy are means of the cell's two interfaces. The interface energy is against the bulk semiconductor and the strained contact, whose strain energy is the learned potential's, at the chemical potentials given, which are in the middle of any range that is left free, and against the pure element for any added atoms. That with no reservoir has each cell at the potentials that favour it least, of those that the two crystals allow with the difference between the two mixed elements held as given. A relaxation has settled once its forces are under 0.12 eV/Å and the next step promises under 0.03 eV, or once they are under 0.35 eV/Å and two steps have gained under 0.03 eV.", "check_against_measurements": {"summary": "This method failed its comparison with measurements on such contacts. Against 47 published barriers of cleanly laid contacts on III–V crystals, nearly all pure metals and two on an antimony-covered face, it was 0.30 eV off (root mean square), and 0.19 eV too low on average. The difference between two contacts on one crystal was 0.22 eV off, which is worse than the 0.17 eV of predicting none, though the difference between two semiconductors under one metal did beat that. These compounds, the ordered alloys and interface energies are unchecked. So these values are this method's, and aren't known to be a real contact's.", "properties": {}}, "notes": ["arsenic's chemical potential is against its layers as r²SCAN relaxed them, which lie much further apart than in grey arsenic", "every interface is clean and at 0 K; the search lets the outer 3 to 4 Å of each crystal mix, which for a reactive metal can take up most or all of the contact, as that may be only 11 Å thick", "the search is short and can miss the lowest arrangement, and the barriers have no image lowering or band bending", "the k-mesh is shifted to leave out the zone's centre, so states at a band's very edge aren't sampled; a negative barrier means that the Fermi level lies in the band, and its size is rough", "VASP supplied the band edges' small steps from the k-mesh to the true extrema, and the spin–orbit shift", "the two mixed elements' chemical potentials differ as the energies of formation of InAs and AlAs do, or as nearly as the contact allows", "InAlAs₂ is an ordered crystal, which stands for the alloy with equal parts"], "electron_barrier_eV": 0.68, "hole_barrier_eV": 0.68, "hse06_band_gap_eV": 1.36, "interface_energy_J_per_m2": 0.49, "interface_energy_with_no_reservoir_J_per_m2": 0.49, "values_are": "means over the cells", "cells_without_a_result": 0, "barrier_standard_error_eV": 0.08, "barrier_standard_error_is": "from the 0.14 eV by which such a contact's cells usually scatter", "chemical_potentials_against_the_elements_eV": {"In": -0.37, "Al": -0.85, "As": -0.37, "Ni": 0.02, "Bi": 0.02}, "cells": [{"contact_face": "(100)", "contact_strains_percent": [6.2, 2.4], "area_angstrom2": 49.0, "formula": "Al12As26Bi16In14Ni8", "electron_barrier_eV": 0.57, "hole_barrier_eV": 0.79, "interface_energy_J_per_m2": 0.42, "rough_electron_barriers_at_the_semiconductors_upper_and_lower_faces_from_the_field_in_its_middle_eV": [0.43, 0.71], "k_mesh": [4, 4, 1], "largest_force_eV_per_angstrom": 0.06, "relaxation_settled": true, "thickest_mixed_layer_angstrom": 0.0, "contact_atoms": 24, "contact_atoms_over_3.6_angstrom_from_the_semiconductors": 12, "structure_from_the_learned_potential": {"lattice_angstrom": [[4.156, 5.901, 0.0], [-4.156, 5.901, 0.0], [2.157, 0.601, 40.183]], "species": ["Bi", "Bi", "Bi", "Bi", "Bi", "Bi", "In", "In", "As", "As", "Al", "As", "As", "Al", "As", "As", "In", "In", "Al", "Al", "As", "As", "As", "As", "In", "In", "Al", "As", "Al", "As", "As", "As", "In", "In", "Al", "As", "Al", "As", "As", "As", "In", "In", "Al", "As", "Al", "As", "As", "As", "In", "In", "Al", "Al", "As", "As", "As", "As", "In", "In", "Ni", "Ni", "Ni", "Ni", "Bi", "Bi", "Bi", "Bi", "Bi", "Bi", "Bi", "Bi", "Ni", "Ni", "Ni", "Ni", "Bi", "Bi"], "cartesian_positions_angstrom": [[1.996, 4.092, -19.207], [-2.159, 4.092, -19.207], [-2.061, 7.58, -16.257], [2.095, 7.58, -16.257], [0.015, 5.429, -15.995], [0.015, 11.33, -15.995], [-2.069, 8.781, -13.581], [2.087, 8.781, -13.581], [0.01, 4.496, -13.388], [0.01, 10.397, -13.388], [0.005, 5.914, -11.384], [-2.073, 7.241, -11.453], [2.083, 7.241, -11.453], [0.005, 11.815, -11.384], [0.005, 10.451, -9.333], [0.005, 4.55, -9.332], [-2.073, 8.853, -9.37], [2.082, 8.852, -9.37], [0.001, 11.807, -7.261], [0.001, 5.906, -7.261], [-2.076, 7.251, -7.283], [2.08, 7.251, -7.283], [0.0, 10.455, -5.194], [0.0, 4.554, -5.194], [2.078, 2.951, -5.194], [2.078, 8.852, -5.194], [4.156, 5.901, -3.117], [-2.078, 7.249, -3.117], [0.0, 5.901, -3.117], [2.078, 7.249, -3.117], [0.0, 10.455, -1.039], [0.0, 4.554, -1.039], [2.078, 2.951, -1.039], [2.078, 8.852, -1.039], [4.156, 5.901, 1.039], [-2.078, 7.249, 1.039], [0.0, 5.901, 1.039], [2.078, 7.249, 1.039], [0.0, 10.455, 3.117], [0.0, 4.554, 3.117], [2.078, 2.951, 3.117], [2.078, 8.852, 3.117], [4.156, 5.901, 5.194], [-2.078, 7.249, 5.194], [0.0, 5.901, 5.194], [2.078, 7.249, 5.194], [-0.003, 10.425, 7.246], [-0.003, 4.523, 7.246], [-2.082, 8.842, 7.282], [2.073, 8.841, 7.283], [-0.004, 5.903, 9.258], [-0.004, 11.804, 9.258], [-2.082, 7.233, 9.373], [2.074, 7.233, 9.373], [-0.008, 10.646, 11.459], [-0.012, 4.745, 11.459], [-2.086, 8.13, 11.841], [2.07, 8.102, 11.852], [-2.088, 4.831, 12.651], [2.067, 4.857, 12.652], [-0.007, 3.161, 13.128], [-0.006, 9.062, 13.128], [-0.008, 0.501, 13.771], [-0.021, 6.402, 13.77], [2.066, 3.454, 14.937], [-2.09, 3.444, 14.941], [2.082, 6.117, 17.043], [-2.074, 6.114, 17.044], [0.007, 3.299, 18.115], [0.005, 9.201, 18.115], [0.003, 6.325, 18.794], [0.002, 0.424, 18.794], [2.08, 4.634, 19.244], [-2.076, 4.631, 19.244], [2.081, 7.313, 20.213], [-2.074, 7.31, 20.214]]}, "structure_relaxed_in_r2scan": {"lattice_angstrom": [[4.156, 5.901, 0.0], [-4.156, 5.901, 0.0], [2.153, 0.592, 40.199]], "species": ["Bi", "Bi", "Bi", "Bi", "Bi", "Bi", "In", "In", "As", "As", "Al", "As", "As", "Al", "As", "As", "In", "In", "Al", "Al", "As", "As", "As", "As", "In", "In", "Al", "As", "Al", "As", "As", "As", "In", "In", "Al", "As", "Al", "As", "As", "As", "In", "In", "Al", "As", "Al", "As", "As", "As", "In", "In", "Al", "Al", "As", "As", "As", "As", "In", "In", "Ni", "Ni", "Ni", "Ni", "Bi", "Bi", "Bi", "Bi", "Bi", "Bi", "Bi", "Bi", "Ni", "Ni", "Ni", "Ni", "Bi", "Bi"], "cartesian_positions_angstrom": [[2.003, 4.227, -19.205], [-2.154, 4.227, -19.205], [-2.07, 7.58, -16.279], [2.086, 7.58, -16.279], [0.008, 5.402, -16.004], [0.008, 11.303, -16.004], [-2.07, 8.76, -13.59], [2.086, 8.76, -13.59], [0.008, 4.479, -13.378], [0.008, 10.381, -13.378], [0.006, 5.905, -11.385], [-2.072, 7.232, -11.441], [2.084, 7.232, -11.441], [0.006, 11.806, -11.385], [0.004, 10.45, -9.329], [0.004, 4.549, -9.329], [-2.074, 8.846, -9.376], [2.082, 8.846, -9.376], [0.002, 11.806, -7.266], [0.002, 5.904, -7.266], [-2.076, 7.256, -7.279], [2.08, 7.256, -7.279], [0.0, 10.455, -5.194], [0.0, 4.554, -5.194], [2.078, 2.951, -5.194], [2.078, 8.852, -5.194], [4.156, 5.901, -3.117], [-2.078, 7.249, -3.117], [0.0, 5.901, -3.117], [2.078, 7.249, -3.117], [0.0, 10.455, -1.039], [0.0, 4.554, -1.039], [2.078, 2.951, -1.039], [2.078, 8.852, -1.039], [4.156, 5.901, 1.039], [-2.078, 7.249, 1.039], [0.0, 5.901, 1.039], [2.078, 7.249, 1.039], [0.0, 10.455, 3.117], [0.0, 4.554, 3.117], [2.078, 2.951, 3.117], [2.078, 8.852, 3.117], [4.156, 5.901, 5.194], [-2.078, 7.249, 5.194], [0.0, 5.901, 5.194], [2.078, 7.249, 5.194], [-0.002, 10.425, 7.233], [-0.003, 4.523, 7.233], [-2.08, 8.837, 7.297], [2.075, 8.836, 7.298], [-0.003, 5.878, 9.272], [-0.004, 11.779, 9.272], [-2.082, 7.221, 9.372], [2.074, 7.221, 9.372], [-0.006, 10.582, 11.446], [-0.008, 4.681, 11.446], [-2.085, 8.107, 11.867], [2.071, 8.078, 11.879], [-2.085, 4.82, 12.645], [2.07, 4.848, 12.646], [-0.007, 3.107, 13.137], [-0.006, 9.009, 13.137], [-0.002, 0.456, 13.795], [-0.015, 6.357, 13.795], [2.072, 3.487, 14.995], [-2.083, 3.475, 15.0], [2.078, 6.154, 16.964], [-2.078, 6.148, 16.964], [0.003, 3.341, 18.068], [-0.002, 9.242, 18.068], [0.001, 6.32, 18.769], [0.001, 0.419, 18.769], [2.079, 4.699, 19.24], [-2.077, 4.698, 19.239], [2.078, 7.356, 20.199], [-2.078, 7.356, 20.2]]}}, {"contact_face": "(100)", "contact_strains_percent": [5.8, 2.7], "area_angstrom2": 73.6, "formula": "Al18As39Bi36In21Ni12", "electron_barrier_eV": 0.76, "hole_barrier_eV": 0.6, "interface_energy_J_per_m2": 0.44, "k_mesh": [4, 4, 1], "largest_force_eV_per_angstrom": 0.053, "relaxation_settled": true, "thickest_mixed_layer_angstrom": 0.0, "contact_atoms": 48, "contact_atoms_over_3.6_angstrom_from_the_semiconductors": 37, "structure_from_the_learned_potential": {"lattice_angstrom": [[4.156, 5.901, 0.0], [-8.311, 5.901, 0.0], [-1.118, -0.253, 46.876]], "species": ["Bi", "Bi", "Bi", "Bi", "Bi", "Bi", "Bi", "Bi", "Bi", "In", "In", "In", "As", "As", "As", "Al", "Al", "As", "As", "Al", "As", "As", "As", "As", "In", "In", "In", "Al", "Al", "Al", "As", "As", "As", "As", "As", "As", "In", "In", "In", "Al", "As", "Al", "As", "Al", "As", "As", "As", "As", "In", "In", "In", "Al", "As", "Al", "As", "Al", "As", "As", "As", "As", "In", "In", "In", "Al", "As", "Al", "As", "Al", "As", "As", "As", "As", "In", "In", "In", "Al", "Al", "Al", "As", "As", "As", "As", "As", "As", "In", "In", "In", "Bi", "Bi", "Bi", "Bi", "Bi", "Bi", "Bi", "Bi", "Bi", "Bi", "Bi", "Bi", "Ni", "Ni", "Ni", "Ni", "Ni", "Ni", "Bi", "Bi", "Bi", "Bi", "Bi", "Bi", "Bi", "Bi", "Bi", "Bi", "Bi", "Bi", "Ni", "Ni", "Ni", "Ni", "Ni", "Ni", "Bi", "Bi", "Bi"], "cartesian_positions_angstrom": [[-5.026, 5.92, -19.524], [0.501, 7.926, -19.5], [1.941, 3.99, -19.465], [-2.073, 7.575, -16.28], [-2.041, 1.648, -16.225], [-6.239, 7.574, -16.223], [-4.129, 11.295, -16.002], [0.002, 5.42, -16.001], [-4.152, 5.431, -15.972], [-2.067, 8.755, -13.597], [-2.067, 2.884, -13.561], [-6.23, 8.775, -13.565], [-4.14, 10.378, -13.394], [0.011, 4.503, -13.397], [-4.152, 4.482, -13.378], [-4.148, 11.804, -11.391], [0.002, 5.914, -11.386], [2.086, 7.231, -11.448], [-2.076, 7.236, -11.455], [-4.151, 5.904, -11.379], [-6.228, 7.232, -11.445], [0.005, 4.547, -9.336], [-4.15, 10.445, -9.335], [-4.15, 4.544, -9.328], [-2.072, 2.945, -9.364], [-2.073, 8.847, -9.368], [-6.23, 8.848, -9.364], [-4.154, 11.804, -7.265], [0.001, 5.903, -7.265], [-4.153, 5.904, -7.262], [2.08, 7.248, -7.28], [-2.076, 7.25, -7.282], [-6.232, 7.249, -7.281], [-4.156, 4.554, -5.194], [-4.156, 10.455, -5.194], [0.0, 4.554, -5.194], [-2.078, 8.852, -5.194], [2.078, 2.951, -5.194], [-2.078, 2.951, -5.194], [-4.156, 5.901, -3.117], [-2.078, 7.249, -3.117], [4.156, 5.901, -3.117], [-6.233, 7.249, -3.117], [0.0, 5.901, -3.117], [2.078, 7.249, -3.117], [-4.156, 4.554, -1.039], [-4.156, 10.455, -1.039], [0.0, 4.554, -1.039], [-2.078, 8.852, -1.039], [2.078, 2.951, -1.039], [-2.078, 2.951, -1.039], [-4.156, 5.901, 1.039], [-2.078, 7.249, 1.039], [4.156, 5.901, 1.039], [-6.233, 7.249, 1.039], [0.0, 5.901, 1.039], [2.078, 7.249, 1.039], [-4.156, 4.554, 3.117], [-4.156, 10.455, 3.117], [0.0, 4.554, 3.117], [-2.078, 8.852, 3.117], [-6.233, 8.852, 3.117], [-2.078, 2.951, 3.117], [-4.156, 5.901, 5.194], [-2.078, 7.249, 5.194], [4.156, 5.901, 5.194], [-6.233, 7.249, 5.194], [0.0, 5.901, 5.194], [2.078, 7.249, 5.194], [-4.152, 10.437, 7.234], [0.004, 4.544, 7.261], [-4.166, 4.547, 7.272], [-2.085, 2.962, 7.268], [-2.086, 8.833, 7.298], [-6.224, 8.824, 7.309], [-4.158, 11.805, 9.267], [-0.03, 5.939, 9.296], [-4.138, 5.844, 9.374], [2.07, 7.23, 9.314], [-6.21, 7.222, 9.416], [-2.117, 7.262, 9.42], [-0.038, 4.534, 11.3], [-4.159, 10.547, 11.351], [-4.048, 4.322, 11.376], [-6.2, 8.902, 11.451], [-2.14, 8.843, 11.549], [-1.896, 2.688, 11.56], [3.437, 6.44, 13.423], [0.044, 5.693, 13.804], [-4.332, 5.379, 13.906], [-6.364, 7.712, 14.098], [-2.301, 7.583, 14.194], [-1.424, 3.417, 15.249], [1.125, 3.845, 17.23], [-0.269, 7.773, 17.289], [-5.85, 5.788, 17.331], [-3.522, 8.838, 18.115], [-0.714, 0.974, 18.083], [-2.16, 4.86, 18.122], [-5.037, 3.856, 19.042], [-6.48, 7.804, 19.014], [0.455, 5.798, 19.011], [-1.794, 7.244, 19.431], [-3.212, 11.145, 19.48], [-0.388, 3.304, 19.43], [0.989, 8.177, 20.202], [-4.617, 6.255, 20.228], [2.346, 4.28, 20.266], [-2.344, 9.233, 21.203], [0.407, 1.386, 21.209], [-0.948, 5.331, 21.219], [-4.018, 4.216, 23.487], [-5.424, 8.162, 23.483], [1.504, 6.204, 23.485], [-7.419, 5.247, 24.494], [-0.456, 3.295, 24.554], [-1.864, 7.197, 24.511], [-4.55, 6.249, 25.239], [2.377, 4.286, 25.236], [0.992, 8.22, 25.266], [-1.312, 9.619, 25.611], [-6.834, 7.654, 25.651], [0.108, 5.704, 25.657], [-2.971, 4.607, 26.665], [-4.343, 8.537, 26.653], [2.607, 6.566, 26.659]]}, "structure_relaxed_in_r2scan": {"lattice_angstrom": [[4.156, 5.901, 0.0], [-8.311, 5.901, 0.0], [-1.058, -0.241, 46.831]], "species": ["Bi", "Bi", "Bi", "Bi", "Bi", "Bi", "Bi", "Bi", "Bi", "In", "In", "In", "As", "As", "As", "Al", "Al", "As", "As", "Al", "As", "As", "As", "As", "In", "In", "In", "Al", "Al", "Al", "As", "As", "As", "As", "As", "As", "In", "In", "In", "Al", "As", "Al", "As", "Al", "As", "As", "As", "As", "In", "In", "In", "Al", "As", "Al", "As", "Al", "As", "As", "As", "As", "In", "In", "In", "Al", "As", "Al", "As", "Al", "As", "As", "As", "As", "In", "In", "In", "Al", "Al", "Al", "As", "As", "As", "As", "As", "As", "In", "In", "In", "Bi", "Bi", "Bi", "Bi", "Bi", "Bi", "Bi", "Bi", "Bi", "Bi", "Bi", "Bi", "Ni", "Ni", "Ni", "Ni", "Ni", "Ni", "Bi", "Bi", "Bi", "Bi", "Bi", "Bi", "Bi", "Bi", "Bi", "Bi", "Bi", "Bi", "Ni", "Ni", "Ni", "Ni", "Ni", "Ni", "Bi", "Bi", "Bi"], "cartesian_positions_angstrom": [[-5.026, 5.96, -19.478], [0.468, 7.929, -19.47], [1.948, 4.023, -19.425], [-2.071, 7.595, -16.302], [-2.036, 1.672, -16.249], [-6.238, 7.587, -16.251], [-4.135, 11.294, -16.014], [0.006, 5.43, -16.006], [-4.154, 5.43, -15.991], [-2.064, 8.75, -13.61], [-2.067, 2.88, -13.573], [-6.228, 8.763, -13.582], [-4.142, 10.374, -13.403], [0.013, 4.498, -13.4], [-4.15, 4.479, -13.379], [-4.143, 11.803, -11.398], [0.008, 5.915, -11.39], [2.091, 7.236, -11.446], [-2.073, 7.239, -11.452], [-4.144, 5.901, -11.382], [-6.224, 7.234, -11.443], [0.009, 4.548, -9.339], [-4.148, 10.447, -9.34], [-4.147, 4.544, -9.328], [-2.069, 2.946, -9.37], [-2.071, 8.848, -9.375], [-6.227, 8.847, -9.371], [-4.154, 11.803, -7.267], [0.001, 5.903, -7.266], [-4.154, 5.904, -7.263], [2.081, 7.254, -7.282], [-2.076, 7.256, -7.284], [-6.232, 7.254, -7.282], [-4.156, 4.554, -5.194], [-4.156, 10.455, -5.194], [0.0, 4.554, -5.194], [-2.078, 8.852, -5.194], [2.078, 2.951, -5.194], [-2.078, 2.951, -5.194], [-4.156, 5.901, -3.117], [-2.078, 7.249, -3.117], [4.156, 5.901, -3.117], [-6.233, 7.249, -3.117], [0.0, 5.901, -3.117], [2.078, 7.249, -3.117], [-4.156, 4.554, -1.039], [-4.156, 10.455, -1.039], [0.0, 4.554, -1.039], [-2.078, 8.852, -1.039], [2.078, 2.951, -1.039], [-2.078, 2.951, -1.039], [-4.156, 5.901, 1.039], [-2.078, 7.249, 1.039], [4.156, 5.901, 1.039], [-6.233, 7.249, 1.039], [0.0, 5.901, 1.039], [2.078, 7.249, 1.039], [-4.156, 4.554, 3.117], [-4.156, 10.455, 3.117], [0.0, 4.554, 3.117], [-2.078, 8.852, 3.117], [-6.233, 8.852, 3.117], [-2.078, 2.951, 3.117], [-4.156, 5.901, 5.194], [-2.078, 7.249, 5.194], [4.156, 5.901, 5.194], [-6.233, 7.249, 5.194], [0.0, 5.901, 5.194], [2.078, 7.249, 5.194], [-4.15, 10.432, 7.231], [0.01, 4.539, 7.261], [-4.167, 4.549, 7.272], [-2.084, 2.968, 7.261], [-2.083, 8.831, 7.3], [-6.218, 8.82, 7.309], [-4.159, 11.801, 9.27], [-0.028, 5.936, 9.3], [-4.14, 5.849, 9.376], [2.071, 7.231, 9.294], [-6.215, 7.225, 9.404], [-2.115, 7.26, 9.41], [-0.029, 4.526, 11.308], [-4.135, 10.545, 11.356], [-4.035, 4.323, 11.373], [-6.179, 8.901, 11.456], [-2.119, 8.826, 11.554], [-1.885, 2.665, 11.555], [3.414, 6.447, 13.422], [0.025, 5.674, 13.824], [-4.365, 5.371, 13.911], [-6.361, 7.709, 14.086], [-2.316, 7.61, 14.222], [-1.406, 3.414, 15.307], [1.097, 3.813, 17.231], [-0.282, 7.774, 17.288], [-5.873, 5.766, 17.336], [-3.555, 8.781, 18.144], [-0.774, 0.965, 18.136], [-2.103, 4.878, 18.135], [-5.157, 3.804, 19.03], [-6.527, 7.764, 19.006], [0.434, 5.779, 19.004], [-1.776, 7.249, 19.476], [-3.23, 11.134, 19.484], [-0.311, 3.325, 19.508], [0.967, 8.174, 20.218], [-4.65, 6.229, 20.237], [2.386, 4.303, 20.292], [-2.359, 9.214, 21.267], [0.432, 1.375, 21.258], [-0.948, 5.329, 21.274], [-3.992, 4.247, 23.454], [-5.408, 8.17, 23.435], [1.479, 6.205, 23.411], [-7.456, 5.252, 24.486], [-0.446, 3.309, 24.542], [-1.861, 7.202, 24.481], [-4.56, 6.252, 25.21], [2.367, 4.299, 25.188], [0.976, 8.228, 25.231], [-1.299, 9.654, 25.606], [-6.791, 7.693, 25.661], [0.162, 5.747, 25.66], [-2.979, 4.607, 26.652], [-4.33, 8.577, 26.649], [2.634, 6.594, 26.642]]}}, {"contact_face": "(11-1)", "contact_strains_percent": [6.4, 3.2], "area_angstrom2": 49.0, "formula": "Al12As26Bi16In14Ni7", "electron_barrier_eV": 0.71, "hole_barrier_eV": 0.65, "interface_energy_J_per_m2": 0.6, "rough_electron_barriers_at_the_semiconductors_upper_and_lower_faces_from_the_field_in_its_middle_eV": [0.77, 0.65], "k_mesh": [4, 4, 1], "largest_force_eV_per_angstrom": 0.096, "relaxation_settled": true, "thickest_mixed_layer_angstrom": 0.0, "contact_atoms": 23, "contact_atoms_over_3.6_angstrom_from_the_semiconductors": 14, "structure_from_the_learned_potential": {"lattice_angstrom": [[4.156, 5.901, 0.0], [-4.156, 5.901, 0.0], [-1.107, 4.02, 39.871]], "species": ["Ni", "Ni", "Bi", "Bi", "Bi", "Bi", "In", "As", "In", "As", "As", "Al", "As", "Al", "As", "As", "In", "In", "Al", "Al", "As", "As", "As", "As", "In", "In", "Al", "As", "Al", "As", "As", "As", "In", "In", "Al", "As", "Al", "As", "As", "As", "In", "In", "Al", "As", "Al", "As", "As", "As", "In", "In", "Al", "Al", "As", "As", "In", "As", "In", "As", "Ni", "Bi", "Bi", "Bi", "Bi", "Ni", "Ni", "Bi", "Bi", "Bi", "Bi", "Ni", "Ni", "Bi", "Bi", "Bi", "Bi"], "cartesian_positions_angstrom": [[-0.603, 6.438, -17.699], [1.279, 4.51, -17.286], [-1.384, 3.863, -16.893], [-2.613, 7.878, -16.307], [-0.5, 11.232, -15.981], [0.709, 6.382, -15.369], [-2.092, 8.715, -13.495], [0.065, 4.535, -13.35], [2.113, 8.882, -13.779], [-0.043, 10.342, -13.393], [-2.084, 7.17, -11.401], [0.045, 5.916, -11.338], [2.098, 7.31, -11.565], [-0.042, 11.798, -11.394], [0.023, 4.556, -9.303], [-0.01, 10.442, -9.342], [-2.079, 8.835, -9.35], [2.091, 8.866, -9.416], [0.012, 5.915, -7.246], [-0.008, 11.801, -7.266], [-2.079, 7.236, -7.271], [2.083, 7.27, -7.308], [0.0, 10.455, -5.194], [0.0, 4.554, -5.194], [2.078, 2.951, -5.194], [2.078, 8.852, -5.194], [4.156, 5.901, -3.117], [-2.078, 7.249, -3.117], [0.0, 5.901, -3.117], [2.078, 7.249, -3.117], [0.0, 10.455, -1.039], [0.0, 4.554, -1.039], [2.078, 2.951, -1.039], [2.078, 8.852, -1.039], [4.156, 5.901, 1.039], [-2.078, 7.249, 1.039], [0.0, 5.901, 1.039], [2.078, 7.249, 1.039], [0.0, 10.455, 3.117], [0.0, 4.554, 3.117], [2.078, 2.951, 3.117], [2.078, 8.852, 3.117], [4.156, 5.901, 5.194], [-2.078, 7.249, 5.194], [0.0, 5.901, 5.194], [2.078, 7.249, 5.194], [-0.002, 4.536, 7.24], [-0.0, 10.456, 7.282], [-2.078, 8.842, 7.285], [2.073, 8.836, 7.294], [-0.016, 5.849, 9.32], [0.003, 11.814, 9.353], [-2.058, 7.248, 9.383], [2.049, 7.231, 9.396], [-2.009, 9.015, 11.326], [-0.03, 4.552, 11.377], [1.962, 8.986, 11.354], [-0.031, 10.778, 11.584], [0.049, 9.016, 13.168], [0.378, 6.396, 13.767], [-2.254, 7.973, 14.198], [-1.831, 2.976, 14.662], [-0.296, 11.268, 14.835], [-0.154, 8.687, 15.727], [1.728, 6.73, 16.196], [-0.761, 6.376, 17.029], [1.833, 4.138, 17.111], [1.269, 9.113, 17.872], [3.837, 6.76, 17.918], [1.29, 6.57, 18.814], [-1.142, 10.566, 19.438], [0.522, 4.381, 20.276], [-0.837, 7.966, 20.142], [2.436, 7.076, 21.164], [0.846, 10.788, 21.152]]}, "structure_relaxed_in_r2scan": {"lattice_angstrom": [[4.156, 5.901, 0.0], [-4.156, 5.901, 0.0], [-1.126, 4.008, 39.876]], "species": ["Ni", "Ni", "Bi", "Bi", "Bi", "Bi", "In", "As", "In", "As", "As", "Al", "As", "Al", "As", "As", "In", "In", "Al", "Al", "As", "As", "As", "As", "In", "In", "Al", "As", "Al", "As", "As", "As", "In", "In", "Al", "As", "Al", "As", "As", "As", "In", "In", "Al", "As", "Al", "As", "As", "As", "In", "In", "Al", "Al", "As", "As", "In", "As", "In", "As", "Ni", "Bi", "Bi", "Bi", "Bi", "Ni", "Ni", "Bi", "Bi", "Bi", "Bi", "Ni", "Ni", "Bi", "Bi", "Bi", "Bi"], "cartesian_positions_angstrom": [[-0.584, 6.384, -17.703], [1.27, 4.49, -17.271], [-1.456, 3.813, -16.966], [-2.602, 7.876, -16.302], [-0.518, 11.255, -15.925], [0.7, 6.37, -15.364], [-2.09, 8.722, -13.474], [0.052, 4.528, -13.342], [2.104, 8.89, -13.827], [-0.039, 10.338, -13.341], [-2.079, 7.163, -11.38], [0.06, 5.92, -11.341], [2.102, 7.326, -11.577], [-0.042, 11.806, -11.376], [0.023, 4.562, -9.301], [-0.01, 10.447, -9.329], [-2.077, 8.838, -9.353], [2.093, 8.866, -9.434], [0.012, 5.917, -7.248], [-0.006, 11.805, -7.263], [-2.078, 7.246, -7.269], [2.084, 7.28, -7.312], [0.0, 10.455, -5.194], [0.0, 4.554, -5.194], [2.078, 2.951, -5.194], [2.078, 8.852, -5.194], [4.156, 5.901, -3.117], [-2.078, 7.249, -3.117], [0.0, 5.901, -3.117], [2.078, 7.249, -3.117], [0.0, 10.455, -1.039], [0.0, 4.554, -1.039], [2.078, 2.951, -1.039], [2.078, 8.852, -1.039], [4.156, 5.901, 1.039], [-2.078, 7.249, 1.039], [0.0, 5.901, 1.039], [2.078, 7.249, 1.039], [0.0, 10.455, 3.117], [0.0, 4.554, 3.117], [2.078, 2.951, 3.117], [2.078, 8.852, 3.117], [4.156, 5.901, 5.194], [-2.078, 7.249, 5.194], [0.0, 5.901, 5.194], [2.078, 7.249, 5.194], [-0.004, 4.533, 7.236], [-0.002, 10.455, 7.271], [-2.077, 8.84, 7.281], [2.071, 8.835, 7.29], [-0.005, 5.846, 9.314], [0.013, 11.816, 9.335], [-2.051, 7.236, 9.359], [2.052, 7.224, 9.374], [-2.011, 8.997, 11.302], [-0.028, 4.529, 11.359], [1.931, 9.016, 11.298], [-0.054, 10.783, 11.552], [0.027, 9.04, 13.162], [0.31, 6.339, 13.785], [-2.26, 8.016, 14.2], [-1.876, 2.902, 14.595], [-0.289, 11.283, 14.849], [-0.142, 8.741, 15.751], [1.73, 6.742, 16.236], [-0.76, 6.429, 17.009], [1.873, 4.132, 17.188], [1.321, 9.134, 17.885], [3.817, 6.841, 18.0], [1.292, 6.545, 18.837], [-1.165, 10.629, 19.554], [0.48, 4.377, 20.296], [-0.786, 7.932, 20.147], [2.455, 7.076, 21.219], [0.9, 10.724, 21.173]]}}], "run_times": ["structure search with the learned potential PET-MAD, 3 runs (75 to 126 atoms): 373 to 707 s each on 16 vCPUs (AMD EPYC).", "r²SCAN relaxation in our DFT code, 3 runs (75 to 126 atoms): 51 to 124 s each on 16 vCPUs (AMD EPYC).", "r²SCAN single point in our DFT code (76 atoms): 204 s on 16 vCPUs (AMD EPYC).", "r²SCAN single point in our DFT code (126 atoms): 116 s on 60 vCPUs (AMD EPYC).", "r²SCAN single point in our DFT code (75 atoms): 67 s on 16 vCPUs (AMD EPYC)."]}